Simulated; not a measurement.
{"material": "amorphous Y₀.₉Al₀.₁O₁.₂₉N₀.₁₄ on 4H-SiC", "family": "amorphous insulators on GaN and silicon carbide", "design": {"channel": "4H-SiC", "host": "Y", "guest": "Al", "share": 0.1, "nitrogen": 0.1}, "what": "one cell of amorphous Y₀.₉Al₀.₁O₁.₂₉N₀.₁₄", "formula": "Al4Y38N6O54", "method": "Quenched from the melt with the learned potential PET-MAD, which also gave the vibrations, and relaxed with its cell in r²SCAN (our DFT code). The gap with vibrations is from one snapshot, so its difference from the gap at rest is noisy. A gap is at Γ. It passes over one filled level for every 20 anions, and up to as many empty ones that are spread over fewer than ten atoms. The optical permittivity is from r²SCAN in VASP.", "check_against_measurements": {"summary": "Barriers for holes were compared with 18 photoemission values from three groups, mostly of simple oxides on GaN. A change of insulator within one group's values was 0.63 eV off, against 1.03 eV for predicting no change, but among the metal oxides alone it was hardly better than predicting no change. Barriers for electrons failed the same check (1.6 eV off, no better than no change), and oxynitrides, the interface's own dipole and the other properties are unchecked.", "properties": {"barrier for holes": {"bar": "missed, with an error in a change of 0.63 eV, where 0.5 was allowed and predicting no change gives 1.03", "least_change_taken_as_resolved": "0.65 eV"}}, "failed": {"barrier for electrons": "an error in a change of 1.63 eV, against a bar of 0.50 and 1.60 for predicting no change"}}, "known_limit": "Against 12 measured cases on GaN and SiC, ten of this method's conduction edges were within about 0.8 eV, as often high as low. MgO's was about 3 eV too low, and that of an oxide of Al and Ti 1.5 eV too high. So a change in the barrier for electrons between insulators was no better than predicting none.", "caveats": ["By our own rule, a cell is partly crystallised if its cations' strongest Bragg peak is over half a perfect crystal's. Glassy ones have 0.15 to 0.4 of it, and some lie between.", "The hybrid's gaps of these glasses can miss those of real films by about 2 eV either way. Silica's is 9.9 eV against a measured 8.9 (Afanas'ev and Stesmans, 2000), and MgO's barriers on GaN are 2.3 eV for holes and 0.1 for electrons, against a measured 1.2 and 2.8 (Supardan and colleagues, 2019)."], "quench_ps": 13.8, "partly_crystallised": false, "density_g_cm3": 4.775, "optical_permittivity_zz": 3.933, "gap_ev": {"r2scan": 3.254, "hse06": 4.08, "dielectric_dependent_pbe0": 4.841, "dielectric_dependent_pbe0_with_vibrations": 4.606}, "cations": {"Al": {"anions_around": 4.0, "median_bond_angstrom": 1.794}, "Y": {"anions_around": 5.974, "median_bond_angstrom": 2.292}}, "largest_force_left_ev_angstrom": 0.02, "structure_from_learned_potential": {"lattice_angstrom": [[11.577, 0.0, 0.0], [0.0, 11.577, 0.0], [0.0, 0.0, 11.577]], "sites_fractional": [["Al", 0.5177, 0.5797, 0.8753], ["O", 0.507, 0.4452, 0.9497], ["Y", 0.8391, 0.2822, 0.8018], ["Y", 0.9965, 0.5435, 0.8807], ["Y", 0.1912, 0.7637, 0.9351], ["O", 0.4275, 0.9312, 0.3712], ["O", 0.9317, 0.3156, 0.632], ["Y", 0.7876, 0.6907, 0.3626], ["O", 0.7643, 0.7496, 0.1572], ["O", 0.1726, 0.4149, 0.3158], ["O", 0.8542, 0.5071, 0.4182], ["Y", 0.7434, 0.9331, 0.1942], ["O", 0.8717, 0.6496, 0.9521], ["O", 0.5591, 0.9425, 0.1044], ["O", 0.23, 0.667, 0.3171], ["Y", 0.5047, 0.3308, 0.3173], ["Y", 0.9555, 0.7222, 0.1109], ["Y", 0.5014, 0.7502, 0.4815], ["Al", 0.1613, 0.9522, 0.678], ["Y", 0.0434, 0.1622, 0.5794], ["O", 0.8671, 0.0967, 0.7821], ["Y", 0.2201, 0.5438, 0.162], ["O", 0.3271, 0.7176, 0.0811], ["O", 0.4242, 0.4056, 0.7086], ["Y", 0.1168, 0.9955, 0.1666], ["O", 0.3345, 0.2283, 0.2531], ["O", 0.7083, 0.882, 0.3753], ["O", 0.3557, 0.2279, 0.8822], ["Y", 0.7647, 0.2419, 0.543], ["Y", 0.2803, 0.0133, 0.4664], ["O", 0.1971, 0.3845, 0.0517], ["Y", 0.7305, 0.7671, 0.9465], ["Y", 0.2493, 0.0844, 0.9105], ["Y", 0.559, 0.4684, 0.5856], ["O", 0.1944, 0.1976, 0.4597], ["Y", 0.5703, 0.0263, 0.4625], ["O", 0.1843, 0.1002, 0.7187], ["Y", 0.7177, 0.9761, 0.7321], ["Y", 0.0476, 0.2912, 0.0651], ["O", 0.572, 0.6721, 0.9891], ["Y", 0.963, 0.9773, 0.9095], ["O", 0.9652, 0.6948, 0.2937], ["N", 0.0554, 0.9448, 0.5579], ["Y", 0.3265, 0.2716, 0.6033], ["O", 0.2998, 0.9899, 0.104], ["O", 0.7281, 0.0563, 0.5648], ["N", 0.0598, 0.8654, 0.0403], ["O", 0.1878, 0.4246, 0.597], ["Y", 0.0098, 0.7542, 0.6732], ["Y", 0.4433, 0.9711, 0.7148], ["O", 0.855, 0.3408, 0.2281], ["O", 0.3944, 0.4679, 0.1897], ["N", 0.4229, 0.1058, 0.57], ["Y", 0.8721, 0.959, 0.4657], ["Y", 0.2666, 0.5226, 0.4437], ["Y", 0.9923, 0.4836, 0.551], ["O", 0.3849, 0.6524, 0.8473], ["O", 0.29, 0.8952, 0.6162], ["O", 0.1329, 0.6445, 0.7914], ["Y", 0.6433, 0.073, 0.9797], ["Y", 0.5358, 0.5886, 0.1602], ["O", 0.5725, 0.1516, 0.3275], ["N", 0.646, 0.4537, 0.2285], ["O", 0.0908, 0.1903, 0.2291], ["O", 0.706, 0.2604, 0.9249], ["O", 0.0932, 0.8828, 0.7961], ["O", 0.4879, 0.7045, 0.2992], ["O", 0.9132, 0.5776, 0.6961], ["Y", 0.2922, 0.5632, 0.7126], ["O", 0.8275, 0.8181, 0.7626], ["Y", 0.3372, 0.81, 0.2451], ["Al", 0.7645, 0.4219, 0.3284], ["O", 0.1904, 0.9103, 0.3205], ["Y", 0.4497, 0.0803, 0.1957], ["N", 0.5277, 0.2091, 0.0798], ["Y", 0.5398, 0.2886, 0.8238], ["O", 0.1114, 0.6414, 0.5385], ["O", 0.6148, 0.5853, 0.7557], ["O", 0.0955, 0.6128, 0.0348], ["Y", 0.456, 0.8317, 0.9783], ["O", 0.6768, 0.3351, 0.6895], ["O", 0.6476, 0.6337, 0.5052], ["Y", 0.6997, 0.3067, 0.1038], ["O", 0.5794, 0.0995, 0.7983], ["O", 0.8791, 0.7603, 0.5193], ["O", 0.5719, 0.8775, 0.6101], ["N", 0.9073, 0.1521, 0.4523], ["Y", 0.0867, 0.7717, 0.4038], ["O", 0.3952, 0.6148, 0.5612], ["O", 0.5931, 0.8842, 0.8606], ["Al", 0.1993, 0.2633, 0.3162], ["O", 0.3289, 0.9179, 0.868], ["O", 0.7661, 0.1259, 0.1385], ["Y", 0.9047, 0.1645, 0.2707], ["O", 0.4114, 0.3884, 0.47], ["O", 0.7949, 0.9399, 0.9897], ["O", 0.076, 0.1174, 0.993], ["Y", 0.3832, 0.3328, 0.0474], ["O", 0.9485, 0.3674, 0.9268], ["O", 0.6672, 0.3601, 0.4391], ["Y", 0.7491, 0.6754, 0.6598], ["O", 0.9249, 0.969, 0.2723]]}, "structure_after_r2scan": {"lattice_angstrom": [[11.432, 0.166, -0.037], [0.166, 11.422, 0.135], [-0.037, 0.135, 11.815]], "sites_fractional": [["Al", 0.5057, 0.5885, 0.8743], ["O", 0.4987, 0.4487, 0.9433], ["Y", 0.8359, 0.2893, 0.7979], ["Y", 0.9881, 0.5461, 0.8809], ["Y", 0.1949, 0.7534, 0.9318], ["O", 0.4288, 0.9186, 0.3826], ["O", 0.9263, 0.3158, 0.6297], ["Y", 0.7863, 0.6919, 0.364], ["O", 0.7634, 0.7541, 0.1576], ["O", 0.1749, 0.4105, 0.3115], ["O", 0.8583, 0.505, 0.4117], ["Y", 0.7518, 0.9392, 0.1953], ["O", 0.8649, 0.6476, 0.9625], ["O", 0.5711, 0.9493, 0.1043], ["O", 0.2259, 0.6614, 0.3173], ["Y", 0.5126, 0.3287, 0.309], ["Y", 0.9573, 0.7189, 0.1133], ["Y", 0.497, 0.7463, 0.4796], ["Al", 0.1605, 0.9511, 0.6806], ["Y", 0.0479, 0.1728, 0.5706], ["O", 0.8638, 0.1017, 0.7924], ["Y", 0.2204, 0.54, 0.1641], ["O", 0.3325, 0.711, 0.086], ["O", 0.4151, 0.4029, 0.6966], ["Y", 0.1254, 0.9928, 0.165], ["O", 0.3398, 0.2225, 0.2514], ["O", 0.7125, 0.8855, 0.3741], ["O", 0.3576, 0.232, 0.8881], ["Y", 0.7623, 0.2416, 0.5411], ["Y", 0.2797, 0.0027, 0.4724], ["O", 0.1953, 0.3796, 0.0593], ["Y", 0.7241, 0.7719, 0.957], ["Y", 0.2392, 0.0992, 0.8904], ["Y", 0.5546, 0.4685, 0.5775], ["O", 0.2004, 0.1912, 0.4521], ["Y", 0.5748, 0.0162, 0.4686], ["O", 0.1835, 0.104, 0.7097], ["Y", 0.7213, 0.9848, 0.7412], ["Y", 0.041, 0.2944, 0.07], ["O", 0.5612, 0.6776, 0.9861], ["Y", 0.9659, 0.9783, 0.9171], ["O", 0.9644, 0.6959, 0.2936], ["N", 0.0573, 0.9447, 0.5607], ["Y", 0.3303, 0.2658, 0.59], ["O", 0.3188, 0.9656, 0.1235], ["O", 0.7321, 0.0524, 0.5701], ["N", 0.0649, 0.8625, 0.0452], ["O", 0.1777, 0.4106, 0.5883], ["Y", 0.0007, 0.7594, 0.676], ["Y", 0.4485, 0.9577, 0.7208], ["O", 0.869, 0.3471, 0.2171], ["O", 0.3979, 0.464, 0.1879], ["N", 0.4256, 0.093, 0.5727], ["Y", 0.875, 0.9615, 0.4671], ["Y", 0.2601, 0.5151, 0.441], ["Y", 0.9828, 0.4895, 0.5564], ["O", 0.3653, 0.6512, 0.8408], ["O", 0.2925, 0.8877, 0.6278], ["O", 0.1239, 0.6433, 0.7901], ["Y", 0.6465, 0.0857, 0.9817], ["Y", 0.5315, 0.5922, 0.1566], ["O", 0.5809, 0.1423, 0.334], ["N", 0.6525, 0.457, 0.2212], ["O", 0.0953, 0.1854, 0.228], ["O", 0.7005, 0.2706, 0.9187], ["O", 0.0935, 0.8859, 0.7994], ["O", 0.4937, 0.6996, 0.3008], ["O", 0.9017, 0.5812, 0.6995], ["Y", 0.2809, 0.5652, 0.7013], ["O", 0.828, 0.8205, 0.7655], ["Y", 0.3355, 0.8048, 0.2495], ["Al", 0.7726, 0.4221, 0.3205], ["O", 0.1896, 0.9081, 0.3265], ["Y", 0.46, 0.0778, 0.2032], ["N", 0.538, 0.2157, 0.094], ["Y", 0.5337, 0.2974, 0.8165], ["O", 0.1168, 0.6377, 0.5439], ["O", 0.5995, 0.5896, 0.7541], ["O", 0.0963, 0.6091, 0.0307], ["Y", 0.4497, 0.8505, 0.9957], ["O", 0.671, 0.3372, 0.6815], ["O", 0.6495, 0.6303, 0.5067], ["Y", 0.7089, 0.3191, 0.0943], ["O", 0.5767, 0.1052, 0.8005], ["O", 0.8842, 0.7596, 0.5163], ["O", 0.5847, 0.8581, 0.6157], ["N", 0.9074, 0.1569, 0.4499], ["Y", 0.0821, 0.7699, 0.4063], ["O", 0.3916, 0.6095, 0.5531], ["O", 0.5864, 0.8866, 0.8632], ["Al", 0.2035, 0.2579, 0.3108], ["O", 0.328, 0.9302, 0.8738], ["O", 0.7803, 0.1333, 0.131], ["Y", 0.9093, 0.1654, 0.2716], ["O", 0.4147, 0.3831, 0.4615], ["O", 0.7953, 0.9435, 0.9896], ["O", 0.0796, 0.1192, 0.9958], ["Y", 0.3854, 0.3324, 0.047], ["O", 0.9454, 0.3674, 0.9246], ["O", 0.6716, 0.3608, 0.4286], ["Y", 0.727, 0.6914, 0.664], ["O", 0.9306, 0.9696, 0.2766]]}, "run_times": ["r²SCAN and HSE06 on the channel's crystal in our DFT code (8 atoms): 8 s on 16 vCPUs (Intel Xeon).", "melt, quench and vibrations of the glass with PET-MAD, 6 runs (102 atoms): 2,428 to 3,088 s each on 4 vCPUs (AMD EPYC).", "r²SCAN relaxation of the glass in our DFT code, 6 runs (102 atoms): 143 to 915 s each on 16 vCPUs (AMD EPYC, Intel Xeon).", "levels of the glass in our DFT code, once with HSE06 and twice with dielectric-dependent PBE0, 6 runs (102 atoms): 200 to 409 s each on 16 vCPUs (AMD EPYC, Intel Xeon).", "melt and quench of the insulator on the channel with PET-MAD, 10 runs (274 atoms): 835 to 1,970 s each on 16 vCPUs (AMD EPYC, Intel Xeon).", "r²SCAN relaxation of the stack in our DFT code, 10 runs (370 atoms): 200 to 392 s each on 16 vCPUs (AMD EPYC, Intel Xeon)."]}